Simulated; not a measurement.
{"material": "amorphous SiO₂/largely crystalline HfO₂ with an oxide layer of 50% Dy and 50% Ti", "family": "dipole layers between amorphous silica and largely crystalline hafnia", "design": {"dopant": "Dy", "codopant": "Ti", "share": 50}, "added_cations_1e14_per_cm2": {"Dy": 3.63, "Ti": 3.63}, "method": "Learned potentials made this structure. NEP89 quenched the two films, and PET-MAD relaxed them, and then, with every mass set to 25 u, melted the middle of the stack at 5000 K, held it at 3200 K for 4.5 ps, cooled it to 1400 K in 9 ps and then to 100 K, and relaxed it. r²SCAN in our DFT code at 500 eV (PAW, Γ point, dipole correction) then relaxed it for up to 12 steps, towards 0.12 eV/Å. Atoms tagged 0 stayed where the potentials put them, and those tagged 2 moved as one body. The undoped stacks' and crystalline oxides' values were calculated beforehand in our DFT code, with the same PAW files. A threshold shift is the vacuum step of a blank, which is the same stack with a layer of HfO₂, less this stack's. The learned potential is poor for open 4f shells, so it melted Y in place of Dy, and only the DFT relaxation tells the two apart. There Dy is trivalent, with its 4f electrons held in the core, so their levels are left out of the gap.", "check_against_measurements": "This method missed its check: for six elements, differences between mean shifts were 0.32 V off, where 0.25 was allowed and predicting no change gives 0.44. That supports a large change's direction, and not its size. The other quantities are unchecked. Measured with Dy alone, in other stacks: about −0.25 V from a 1 nm cap, of which an unknown share reached the interface (Van Elshocht et al., Journal of Vacuum Science and Technology B 27, 209, 2009). Measured with Ti alone, in other stacks: about +0.25 V for 1 nm of its oxide (Maeng et al., Applied Physics Letters 96, 082905, 2010).", "limits": "There is no silicon channel, gate metal or fixed charge, and the layer was put at the interface by hand. The potentials have no explicit long-range electrostatics. PET-MAD's energies favour large dipoles more than r²SCAN's do, so it probably exaggerates differences between layers. The slab's free faces can set its gap. The melt's height is fixed by an assumed volume for each oxide, which the added thickness mostly repeats.", "note": "This is one small glass. Its step scatters from glass to glass by 0.6 to 1.2 V, depending on the layer, so only the mean of many is a prediction. A state's shares are as our DFT code divides it among the atoms, and another division would give other shares.", "caution": "Some of these results are doubtful; see the notes after them.", "zero_of_the_shifts": "The blank only adds HfO₂ to HfO₂, which should shift nothing, yet its vacuum step lies 0.26 ± 0.05 V from that of the stack with no layer, for an unknown cause. So the zero of these shifts is unsure by about that much, and those from the blank were mostly more negative than the measured ones. This layer's mean shift is negative from the blank and positive from the stack with no layer, so the calculation doesn't show which way it moves a threshold.", "threshold_shift_of_all_cells_V": {"mean": -0.219, "standard_error": 0.068, "cells": 127, "mean_from_the_stack_with_no_layer": 0.053}, "r2SCAN": {"vacuum_step_hafnia_less_silica_eV": -1.178, "slab_gap_eV": 3.235, "highest_filled_state_shares": {"O": 0.95, "Si": 0.01, "Hf": 0.03, "Ti": 0.0, "Dy": 0.01}, "lowest_empty_state_shares": {"O": 0.19, "Si": 0.0, "Hf": 0.04, "Ti": 0.77, "Dy": 0.0}, "threshold_shift_V": -0.499, "largest_force_left_eV_per_angstrom": 0.103, "dopants": {"Dy": {"effective_coordination_number": 5.32, "oxygen_bond_angstrom": 2.244, "share_of_its_oxygens_on_Si": 0.16, "share_of_its_oxygens_on_Hf": 0.68}, "Ti": {"effective_coordination_number": 4.55, "oxygen_bond_angstrom": 1.886, "share_of_its_oxygens_on_Si": 0.17, "share_of_its_oxygens_on_Hf": 0.72}}, "Si_O_Si_bridges": 45, "oxygens_on_one_Si": 7, "O_O_bonds": 0}, "structure_from_the_learned_potentials": {"cell_angstrom": [10.5, 10.5, 29.0], "elements": "O O O O Si O O Si Si Si O O Si O O O O Si Si O O O O O Si Si O Si O O O O O Si Si Si O Si Si Si Si O O O O O O Si O O O O O O O O O O Si Si Si O O Si O O Si O O O Si O O O Hf O O Hf O O O Hf O O Hf O Hf Hf O O O O Hf Hf Hf O O O Hf Hf O O O O O O O Hf Hf Hf Hf O O Hf Hf O O O O Hf O O Hf Hf O Hf O Hf O O O Hf O O O O O O Hf O O O O O Ti Ti O Ti O O Dy O O O Dy Dy O Dy O O O O O O Ti O", "tags": "0100101111100111011011101001101010000000011100100110101000010000011011102121121212222122211211122112222222111111122211111211211212121212222212111111111111111111111111", "positions_angstrom": [[6.782, 2.084, 7.39], [9.446, 8.906, 10.591], [2.41, 1.189, 8.188], [6.141, 0.869, 5.151], [2.269, 3.353, 10.515], [6.708, 7.78, 6.419], [5.585, 7.012, 12.162], [10.069, 10.258, 11.152], [10.296, 5.045, 9.71], [6.514, 8.288, 11.747], [2.708, 3.011, 12.111], [4.824, 8.987, 5.272], [7.979, 6.825, 6.837], [5.196, 1.862, 12.066], [4.912, 5.783, 9.991], [1.541, 1.919, 10.329], [10.348, 5.186, 8.072], [2.275, 0.423, 9.69], [8.763, 7.66, 9.78], [9.706, 1.882, 7.793], [1.208, 10.263, 11.06], [6.441, 3.811, 15.681], [9.817, 6.512, 10.195], [5.014, 4.557, 7.588], [5.174, 0.638, 10.989], [10.426, 5.354, 6.457], [1.465, 5.712, 6.005], [8.447, 4.347, 11.93], [2.231, 9.374, 9.106], [2.702, 5.34, 8.283], [9.287, 4.06, 10.527], [10.083, 3.88, 5.9], [7.886, 0.377, 14.317], [9.359, 0.531, 8.627], [7.016, 2.098, 5.778], [4.957, 0.007, 5.879], [5.346, 5.989, 5.329], [6.513, 0.741, 8.247], [1.21, 9.049, 7.911], [5.143, 7.518, 5.939], [9.977, 2.309, 6.246], [7.279, 7.694, 10.429], [10.015, 0.347, 12.666], [8.418, 2.901, 12.765], [9.336, 6.486, 5.962], [7.905, 10.429, 8.266], [3.631, 0.496, 10.573], [2.366, 6.455, 7.156], [0.948, 1.643, 5.912], [5.733, 9.679, 11.434], [6.065, 1.123, 9.734], [7.331, 5.355, 7.026], [4.067, 1.936, 18.35], [8.602, 1.874, 5.438], [3.662, 3.559, 9.736], [1.222, 7.476, 7.701], [6.362, 3.542, 5.377], [3.753, 7.246, 6.802], [2.174, 0.802, 6.592], [5.575, 5.536, 11.476], [5.979, 4.816, 6.307], [10.334, 9.829, 8.186], [5.356, 10.391, 7.476], [4.13, 4.898, 8.904], [1.809, 9.721, 6.563], [1.254, 4.582, 10.327], [4.288, 3.026, 12.765], [3.577, 0.885, 5.771], [9.456, 0.904, 10.183], [4.693, 4.547, 12.408], [7.128, 9.408, 14.4], [8.545, 7.534, 8.157], [7.592, 5.578, 22.023], [5.339, 0.951, 16.374], [2.34, 6.697, 22.32], [2.324, 6.971, 20.164], [2.805, 8.863, 15.806], [9.342, 1.446, 22.321], [0.131, 7.814, 15.209], [7.59, 8.104, 21.831], [2.423, 4.261, 19.762], [4.09, 4.114, 23.42], [4.082, 2.857, 21.836], [5.84, 8.07, 23.782], [2.34, 1.449, 22.321], [7.456, 9.864, 18.115], [5.842, 6.696, 22.314], [4.089, 9.363, 23.418], [2.343, 5.263, 23.849], [9.428, 9.407, 19.742], [7.434, 6.946, 18.341], [0.587, 8.104, 21.833], [7.559, 8.483, 19.652], [2.386, 0.628, 18.388], [4.191, 3.233, 19.824], [5.843, 5.262, 23.843], [0.588, 2.855, 21.838], [4.036, 9.859, 18.11], [1.57, 1.207, 12.608], [5.841, 1.446, 22.319], [9.341, 2.819, 23.791], [2.338, 8.071, 23.789], [5.84, 0.01, 23.846], [2.341, 0.012, 23.847], [4.09, 0.332, 22.027], [7.59, 2.854, 21.835], [4.509, 4.52, 18.16], [9.187, 5.635, 18.454], [5.777, 0.481, 18.317], [0.574, 3.186, 19.735], [4.024, 8.388, 19.667], [2.508, 4.413, 16.509], [0.695, 9.802, 17.663], [0.59, 9.359, 23.418], [7.591, 9.359, 23.416], [9.341, 0.009, 23.848], [5.904, 1.732, 20.118], [2.252, 9.542, 19.801], [5.792, 6.979, 20.238], [3.923, 10.431, 15.244], [9.515, 6.912, 20.03], [7.591, 0.329, 22.029], [2.515, 5.548, 18.19], [7.557, 3.078, 19.771], [9.34, 8.068, 23.786], [0.669, 8.294, 19.68], [2.259, 1.742, 20.166], [7.592, 4.112, 23.416], [7.533, 2.059, 17.965], [9.34, 5.262, 23.845], [9.261, 4.248, 19.936], [0.591, 4.111, 23.422], [0.632, 1.951, 18.113], [5.84, 2.822, 23.787], [5.901, 4.374, 20.166], [0.591, 0.328, 22.028], [0.593, 5.576, 22.029], [2.339, 2.821, 23.793], [9.343, 6.695, 22.316], [4.082, 8.106, 21.833], [9.305, 1.749, 20.131], [4.09, 5.58, 22.028], [5.523, 9.58, 14.42], [1.118, 7.19, 17.872], [7.871, 3.559, 16.548], [5.85, 5.81, 18.818], [5.768, 9.474, 19.898], [9.089, 1.683, 13.914], [8.973, 5.164, 16.359], [2.869, 0.252, 13.567], [8.844, 6.736, 14.71], [7.736, 8.398, 15.472], [2.545, 1.301, 16.344], [4.038, 2.699, 14.282], [0.972, 2.918, 16.102], [4.418, 3.055, 16.346], [0.497, 4.651, 18.207], [9.295, 0.512, 18.242], [7.416, 4.524, 18.24], [4.227, 6.912, 18.269], [7.54, 8.595, 12.967], [8.944, 5.473, 12.95], [0.534, 2.174, 14.015], [9.166, 2.395, 15.728], [1.198, 8.439, 16.432], [6.986, 4.785, 11.338]]}, "structure_after_r2SCAN": {"cell_angstrom": [10.5, 10.5, 29.0], "elements": "O O O O Si O O Si Si Si O O Si O O O O Si Si O O O O O Si Si O Si O O O O O Si Si Si O Si Si Si Si O O O O O O Si O O O O O O O O O O Si Si Si O O Si O O Si O O O Si O O O Hf O O Hf O O O Hf O O Hf O Hf Hf O O O O Hf Hf Hf O O O Hf Hf O O O O O O O Hf Hf Hf Hf O O Hf Hf O O O O Hf O O Hf Hf O Hf O Hf O O O Hf O O O O O O Hf O O O O O Ti Ti O Ti O O Dy O O O Dy Dy O Dy O O O O O O Ti O", "tags": "0100101111100111011011101001101010000000011100100110101000010000011011102121121212222122211211122112222222111111122211111211211212121212222212111111111111111111111111", "positions_angstrom": [[6.782, 2.084, 7.39], [9.457, 8.889, 10.6], [2.41, 1.189, 8.188], [6.141, 0.869, 5.151], [2.253, 3.371, 10.485], [6.708, 7.78, 6.419], [5.59, 7.031, 12.162], [10.049, 10.256, 11.156], [10.281, 5.046, 9.705], [6.482, 8.324, 11.722], [2.704, 3.04, 12.073], [4.824, 8.987, 5.272], [7.979, 6.825, 6.837], [5.199, 1.887, 12.032], [4.899, 5.794, 9.989], [1.509, 1.947, 10.299], [10.348, 5.186, 8.072], [2.253, 0.429, 9.68], [8.746, 7.666, 9.779], [9.706, 1.882, 7.793], [1.185, 10.285, 11.016], [6.468, 3.985, 15.538], [9.782, 6.503, 10.192], [5.014, 4.557, 7.588], [5.144, 0.656, 10.969], [10.426, 5.354, 6.457], [1.465, 5.712, 6.005], [8.442, 4.352, 11.906], [2.238, 9.376, 9.099], [2.702, 5.34, 8.283], [9.281, 4.044, 10.507], [10.083, 3.88, 5.9], [7.93, 0.405, 14.354], [9.359, 0.531, 8.627], [7.016, 2.098, 5.778], [4.957, 0.007, 5.879], [5.346, 5.989, 5.329], [6.513, 0.741, 8.247], [1.21, 9.049, 7.911], [5.143, 7.518, 5.939], [9.977, 2.309, 6.246], [7.256, 7.743, 10.406], [10.009, 0.344, 12.664], [8.384, 2.905, 12.73], [9.336, 6.486, 5.962], [7.905, 10.429, 8.266], [3.598, 0.547, 10.568], [2.366, 6.455, 7.156], [0.948, 1.643, 5.912], [5.658, 9.683, 11.405], [6.054, 1.128, 9.726], [7.331, 5.355, 7.026], [4.08, 2.192, 18.227], [8.602, 1.874, 5.438], [3.653, 3.553, 9.713], [1.222, 7.476, 7.701], [6.362, 3.542, 5.377], [3.753, 7.246, 6.802], [2.174, 0.802, 6.592], [5.579, 5.56, 11.468], [5.979, 4.816, 6.307], [10.334, 9.829, 8.186], [5.356, 10.391, 7.476], [4.13, 4.898, 8.904], [1.809, 9.721, 6.563], [1.245, 4.608, 10.325], [4.281, 3.045, 12.717], [3.577, 0.885, 5.771], [9.426, 0.895, 10.185], [4.698, 4.569, 12.396], [7.11, 9.47, 14.373], [8.545, 7.534, 8.157], [7.616, 5.87, 21.876], [5.354, 1.184, 16.268], [2.364, 6.99, 22.173], [2.342, 7.251, 20.02], [2.824, 9.06, 15.732], [9.366, 1.738, 22.174], [0.133, 8.066, 15.05], [7.613, 8.397, 21.684], [2.457, 4.536, 19.612], [4.114, 4.406, 23.273], [4.106, 3.149, 21.69], [5.864, 8.362, 23.636], [2.363, 1.741, 22.174], [7.469, 10.116, 17.97], [5.866, 6.988, 22.168], [4.113, 9.655, 23.271], [2.366, 5.556, 23.703], [9.446, 9.685, 19.59], [7.467, 7.196, 18.214], [0.611, 8.396, 21.687], [7.58, 8.75, 19.506], [2.394, 0.886, 18.271], [4.218, 3.512, 19.683], [5.867, 5.554, 23.697], [0.612, 3.147, 21.692], [4.047, 10.113, 17.975], [1.542, 1.239, 12.549], [5.865, 1.738, 22.173], [9.365, 3.111, 23.645], [2.362, 8.363, 23.642], [5.864, 0.302, 23.7], [2.365, 0.304, 23.701], [4.114, 0.624, 21.881], [7.614, 3.146, 21.689], [4.541, 4.779, 18.011], [9.213, 5.887, 18.318], [5.794, 0.736, 18.206], [0.602, 3.461, 19.595], [4.036, 8.651, 19.525], [2.535, 4.62, 16.376], [0.698, 10.064, 17.509], [0.614, 9.652, 23.272], [7.615, 9.651, 23.27], [9.365, 0.301, 23.701], [5.925, 2.02, 19.983], [2.254, 9.816, 19.672], [5.81, 7.267, 20.085], [3.935, 10.639, 15.177], [9.539, 7.185, 19.884], [7.615, 0.622, 21.883], [2.536, 5.794, 18.032], [7.581, 3.352, 19.632], [9.363, 8.36, 23.639], [0.68, 8.557, 19.539], [2.275, 2.027, 20.029], [7.616, 4.404, 23.27], [7.535, 2.312, 17.834], [9.363, 5.554, 23.699], [9.275, 4.528, 19.794], [0.615, 4.403, 23.276], [0.66, 2.214, 17.982], [5.863, 3.114, 23.641], [5.928, 4.669, 20.028], [0.615, 0.62, 21.882], [0.616, 5.868, 21.883], [2.363, 3.113, 23.646], [9.366, 6.987, 22.17], [4.106, 8.398, 21.687], [9.322, 2.029, 19.977], [4.113, 5.872, 21.882], [5.519, 9.717, 14.379], [1.12, 7.442, 17.731], [7.893, 3.765, 16.422], [5.87, 6.076, 18.672], [5.785, 9.749, 19.766], [9.095, 1.734, 13.902], [9.027, 5.353, 16.224], [2.862, 0.31, 13.478], [8.912, 6.878, 14.58], [7.655, 8.39, 15.409], [2.553, 1.52, 16.236], [4.036, 2.696, 14.229], [0.995, 3.119, 15.973], [4.446, 3.276, 16.243], [0.53, 4.919, 18.081], [9.31, 0.786, 18.099], [7.434, 4.776, 18.08], [4.238, 7.169, 18.135], [7.52, 8.685, 12.917], [8.973, 5.47, 12.912], [0.524, 2.226, 13.948], [9.182, 2.534, 15.663], [1.192, 8.689, 16.301], [6.99, 4.817, 11.314]]}, "notes_on_the_results": {"known_limit": "Where our DFT code holds a lanthanide's 4f shell in the core, it uses pslibrary's PAW files with an added f projector. That projector was set by agreement with VASP, so a repeat in VASP isn't wholly independent. "}, "run_times": ["melt and quench of 2 cells with the learned potential PET-MAD, 64 runs (166 atoms): 2,446 to 5,198 s each on 4 vCPUs (AMD EPYC, Intel Xeon).", "r²SCAN relaxation in our DFT code, 127 runs (166 atoms): 114 to 1,018 s each on 16 vCPUs (AMD EPYC, Intel Xeon).", "HSE06 single point in our DFT code, 4 runs (166 atoms): 541 to 1,932 s each on 16 vCPUs (AMD EPYC, Intel Xeon)."]}